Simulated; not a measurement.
{"material": "Cr(110) on BaWO₄(101) (scheelite structure)", "family": "metal films on oxides and halides", "design": {"metal": "Cr(110)", "substrate": "BaWO4(101)"}, "interface": "Cr(110) on BaWO₄(101) (scheelite structure)", "metal_structure": "bcc", "model": "A clean film on a clean face, at 0 K. It is strained to a common cell with at least six of its atoms to a layer, and never to a smaller one or a multiple of that, even where the two lattices match, so it usually meets the face at many different sites. The work of adhesion is the work to part them, or twice the metal's surface energy if that is less. The contact angle follows from it by the Young–Dupré equation.", "method": "r²SCAN+rVV10 with PAW at 450 eV, in our DFT code. The learned potential PET-MAD searched for the face's reconstruction and the film's placing, and DFT relaxed the lowest that it found, with the ceramic's lower half held and the film's outer layers rigid. There is no dipole correction. Each material's crystal and surface energy, and an insulator's band edges, were calculated once beforehand, and aren't among this design's timed runs.", "check_against_measurements": {"summary": "The work of adhesion was compared with published wetting, mostly read at second hand (Harding 1970, Ogino 1973, Li 1992, Gladkikh 2015, and others). Nearly all is of liquid drops, whose works were divided by 0.78, the median ratio of the liquids' measured tensions to the calculated surface energies. On 46 pairs, changes were 0.73 J/m² off, against 0.84 for predicting none, but changes of substrate alone were no better than predicting none, and Fe, Co and Ni on silica came out about 1 J/m² too low. So the least change is supported only for a change of metal. A single contact angle, fitted to all pairs, does better, at 0.60. Pairs that reacted in the laboratory were left out, though some are allowed here, such as Ti on MgO. The angle was not scored, and the height and the barrier are unchecked. Three pairs that were found later, on Y₂O₃ and BaTiO₃, were missed by 0.4 to 0.6 J/m², and leave those figures nearly as they are. Only 16 of the listed crystals were compared, so the rest are unchecked, as are films of Sb, Bi and compounds.", "properties": {"work of adhesion": {"bar": "missed, with an error in a change of 0.73 J/m² where at most 0.45 was allowed, and 73% of signs right where 80% were needed", "least_change_taken_as_resolved": "0.8 J/m²"}}, "failed": {"a work of adhesion's change between two substrates": "an error in a change of 0.68 J/m², against a bar of 0.45 and 0.60 for predicting no change"}}, "known_limit": "The work to part is the strained film's, while the metal's surface energy is the unstrained one. The contact angle, the cap on the work of adhesion and any interface energy therefore mix the two, and may be biased where the strain changes the film's area by over 5%, as it does in this cell. The size of that bias wasn't calculated.", "warnings": ["This method makes chromium far too magnetic, with 2.4 to 2.8 μB inside test films and a lattice constant of 2.945 Å in our DFT code, and 2.7 μB and 2.950 Å for the crystal in VASP, against a measured 0.62 μB and 2.884 Å (as quoted by Harris-Lee et al. 2021, arXiv:2103.02532). Held nonmagnetic, in cells of other strains, its surface energy was a quarter higher, and its work to part about 0.1 J/m² higher on three oxides and 1.0 higher on one nitride. So its values needn't be real chromium's.", "The pair was screened for reactions by a potential with no spin, which can miss this metal's.", "There is no Hubbard U, and no spin unless the metal is a magnet, so electrons that pass to the oxide's cations are poorly described."], "work_of_adhesion_J_per_m2": 0.74, "work_to_part_J_per_m2": 0.74, "work_to_part_before_sides_relax_J_per_m2": 2.07, "work_to_part_by_PET_MAD_J_per_m2": 1.09, "given_back_as_sides_relax_J_per_m2": {"film": 0.13, "ceramic": 1.2}, "contact_angle_degrees": 140, "metal_surface_energy_J_per_m2": 3.13, "ceramic_surface_energy_mean_of_both_faces_J_per_m2": 0.69, "first_layer_above_highest_ceramic_atom_angstrom": 1.44, "first_layer_to_nearest_ceramic_atom": {"Cr–Ba": {"least_angstrom": 3.01, "mean_angstrom": 3.71, "film_atoms": 18, "film_atoms_near_the_least": 4, "near_means_within_angstrom": 0.35}, "Cr–O": {"least_angstrom": 1.98, "mean_angstrom": 2.43, "film_atoms": 18, "film_atoms_near_the_least": 13, "near_means_within_angstrom": 0.35}, "Cr–W": {"least_angstrom": 2.54, "mean_angstrom": 3.49, "film_atoms": 18, "film_atoms_near_the_least": 2, "near_means_within_angstrom": 0.35}}, "in_the_top_angstrom_of_a_cell_of_the_bare_face": "3 O and 1 Ba", "area_angstrom2": 115.9, "film_principal_strains": [0.061, -0.0101], "angle_as_laid_between_film_shortest_in_plane_bond_and_face_shortest_repeat_degrees": 26.1, "k_mesh": [4, 2, 1], "electron_barrier_with_HSE06_edges_eV": 1.02, "ceramic_HSE06_gap_on_its_mesh_eV": 6.33, "barrier_range_over_the_middle_atoms_eV": 0.9, "barrier_definition": "The bulk's HSE06 conduction edge, lined up on the electrostatic potential at the slab's middle atoms, less the slab's r²SCAN+rVV10 Fermi level. The range is the span of those atoms' line-ups. That span is between single sites of a thin, relaxed slab, and isn't the mean's error. In 173 test designs the innermost atoms alone moved the mean by at most about 0.25 eV.", "bulk_HSE06_and_r2SCAN_edges_seconds_on_16_CPUs": 168, "crystals": ["BaWO₄ is indexed in I41/a, with a = 5.615 Å, c = 12.570 Å, as DFT relaxed it. It started from the Materials Project's entry mp-19048, which PET-MAD relaxed first."], "structure_relaxed_by_PET_MAD": {"cell_angstrom": [[-5.314, 5.199, 0.0], [-11.675, -10.398, 0.0], [0.0, 0.0, 28.368]], "elements": ["Ba", "Ba", "Ba", "O", "O", "O", "O", "O", "O", "O", "O", "O", "W", "W", "W", "O", "O", "O", "O", "O", "O", "W", "W", "W", "O", "O", "O", "O", "O", "O", "O", "O", "O", "Ba", "Ba", "Ba", "Ba", "Ba", "Ba", "O", "O", "O", "O", "O", "O", "O", "O", "O", "W", "W", "W", "O", "O", "O", "O", "O", "O", "W", "W", "W", "O", "O", "O", "O", "O", "O", "O", "O", "O", "Ba", "Ba", "Ba", "Cr", "Cr", "Cr", "Cr", "Cr", "Cr", "Cr", "Cr", "Cr", "Cr", "Cr", "Cr", "Cr", "Cr", "Cr", "Cr", "Cr", "Cr", "Cr", "Cr", "Cr", "Cr", "Cr", "Cr", "Cr", "Cr", "Cr", "Cr", "Cr", "Cr", "Cr", "Cr", "Cr", "Cr", "Cr", "Cr", "Cr", "Cr", "Cr", "Cr", "Cr", "Cr", "Cr", "Cr", "Cr", "Cr", "Cr", "Cr", "Cr", "Cr", "Cr", "Cr", "Cr", "Cr", "Cr", "Cr", "Cr", "Cr", "Cr", "Cr", "Cr", "Cr", "Cr", "Cr", "Cr", "Cr", "Cr", "Cr", "Cr", "Cr", "Cr", "Cr"], "positions_angstrom": [[-8.976, -5.505, 5.621], [-16.41, -5.505, 5.621], [-6.856, -0.306, 5.621], [-9.397, -1.08, 5.5], [-11.517, -6.278, 5.5], [-1.963, -1.08, 5.5], [-12.181, -1.762, 5.849], [-14.301, -6.961, 5.849], [-4.746, -1.762, 5.849], [-14.353, -3.957, 6.377], [-4.798, 1.242, 6.377], [-6.919, -3.957, 6.377], [-10.581, -1.795, 6.611], [-12.701, -6.994, 6.611], [-3.146, -1.795, 6.611], [-10.093, -3.506, 6.879], [-12.213, -8.705, 6.879], [-7.972, 1.693, 6.879], [-9.606, -6.753, 7.792], [-5.365, 3.645, 7.792], [-7.485, -1.554, 7.792], [-14.335, -3.237, 7.989], [-4.781, 1.962, 7.989], [-6.901, -3.237, 7.989], [-10.613, -0.937, 8.184], [-12.734, -6.136, 8.184], [-3.179, -0.937, 8.184], [-12.713, -3.154, 8.727], [-3.159, 2.045, 8.727], [-5.279, -3.154, 8.727], [-15.404, -4.208, 9.04], [-5.85, 0.991, 9.04], [-7.97, -4.208, 9.04], [-10.627, -4.761, 9.259], [-1.073, 0.438, 9.259], [-8.507, 0.438, 9.259], [-12.191, -1.074, 10.385], [-14.364, -6.261, 10.632], [-4.779, -1.102, 10.509], [-9.395, -6.836, 10.773], [-5.298, 3.713, 10.976], [-7.367, -1.546, 10.946], [-10.084, -2.631, 10.824], [-12.191, -7.737, 10.846], [-7.98, 2.547, 10.815], [-12.402, -4.405, 13.381], [-2.686, 0.512, 13.532], [-9.796, 0.645, 13.456], [-8.523, -2.691, 11.701], [-10.608, -7.785, 11.692], [-6.421, 2.514, 11.698], [-15.483, -4.282, 12.008], [-5.831, 0.847, 11.871], [-7.987, -4.379, 11.898], [-13.448, -1.982, 15.035], [-3.412, 3.255, 13.5], [-5.57, -1.951, 13.724], [-12.991, -3.776, 14.926], [-2.93, 1.912, 14.579], [-5.088, -3.396, 14.652], [-8.834, -2.178, 13.347], [-10.779, -7.02, 13.253], [-6.746, 2.968, 13.355], [-11.163, -3.276, 15.572], [-12.815, -8.236, 15.008], [-8.684, 2.263, 15.428], [-14.672, -4.577, 15.397], [-4.536, 1.367, 15.622], [-6.674, -4.238, 15.336], [-9.42, -4.952, 14.246], [-16.958, -5.288, 14.095], [-7.287, 0.008, 14.065], [-10.238, -2.46, 16.991], [-13.574, -1.775, 16.977], [-14.186, -5.945, 16.894], [-16.447, -1.351, 17.114], [-17.247, -5.712, 17.371], [-17.614, -9.509, 17.042], [-20.312, -4.913, 16.988], [-21.066, -8.974, 17.031], [-12.355, 2.117, 16.938], [-8.323, -0.937, 17.177], [-11.191, -0.093, 16.88], [-11.931, -4.364, 17.038], [-14.405, 0.292, 17.491], [-15.198, -3.637, 17.086], [-15.876, -7.627, 17.004], [-18.361, -3.068, 16.868], [-19.546, -7.004, 16.873], [-22.402, -6.574, 17.14], [-9.755, -0.524, 18.899], [-12.613, 0.033, 18.867], [-13.695, -3.945, 18.846], [-16.069, 0.679, 18.994], [-16.802, -3.442, 18.83], [-17.684, -7.389, 18.817], [-19.807, -2.814, 18.862], [-20.656, -6.876, 18.852], [-23.758, -6.264, 18.903], [-13.96, 2.348, 18.887], [-11.727, -2.223, 18.821], [-17.894, -1.107, 18.857], [-14.864, -1.659, 18.931], [-15.461, -5.728, 18.866], [-21.807, -4.516, 18.865], [-18.894, -5.078, 18.901], [-19.511, -9.152, 18.843], [-10.907, 1.794, 18.894], [-10.222, -2.524, 20.786], [-13.29, -1.946, 20.786], [-14.113, -5.99, 20.786], [-16.359, -1.369, 20.786], [-17.182, -5.412, 20.786], [-18.005, -9.456, 20.786], [-20.25, -4.835, 20.786], [-21.073, -8.878, 20.786], [-12.467, 2.097, 20.786], [-8.276, -0.791, 20.786], [-11.344, -0.214, 20.786], [-12.168, -4.257, 20.786], [-14.413, 0.364, 20.786], [-15.236, -3.68, 20.786], [-16.059, -7.723, 20.786], [-18.304, -3.102, 20.786], [-19.128, -7.146, 20.786], [-22.196, -6.568, 20.786], [-9.81, -0.502, 22.868], [-12.879, 0.075, 22.868], [-13.702, -3.968, 22.868], [-15.947, 0.653, 22.868], [-16.77, -3.391, 22.868], [-17.593, -7.434, 22.868], [-19.839, -2.813, 22.868], [-20.662, -6.857, 22.868], [-23.73, -6.279, 22.868], [-14.001, 2.386, 22.868], [-11.756, -2.235, 22.868], [-17.893, -1.08, 22.868], [-14.824, -1.658, 22.868], [-15.648, -5.701, 22.868], [-21.784, -4.546, 22.868], [-18.716, -5.124, 22.868], [-19.539, -9.167, 22.868], [-10.933, 1.808, 22.868]]}, "structure_relaxed_by_DFT": {"cell_angstrom": [[-5.314, 5.199, 0.0], [-11.675, -10.398, 0.0], [0.0, 0.0, 28.368]], "elements": ["Ba", "Ba", "Ba", "O", "O", "O", "O", "O", "O", "O", "O", "O", "W", "W", "W", "O", "O", "O", "O", "O", "O", "W", "W", "W", "O", "O", "O", "O", "O", "O", "O", "O", "O", "Ba", "Ba", "Ba", "Ba", "Ba", "Ba", "O", "O", "O", "O", "O", "O", "O", "O", "O", "W", "W", "W", "O", "O", "O", "O", "O", "O", "W", "W", "W", "O", "O", "O", "O", "O", "O", "O", "O", "O", "Ba", "Ba", "Ba", "Cr", "Cr", "Cr", "Cr", "Cr", "Cr", "Cr", "Cr", "Cr", "Cr", "Cr", "Cr", "Cr", "Cr", "Cr", "Cr", "Cr", "Cr", "Cr", "Cr", "Cr", "Cr", "Cr", "Cr", "Cr", "Cr", "Cr", "Cr", "Cr", "Cr", "Cr", "Cr", "Cr", "Cr", "Cr", "Cr", "Cr", "Cr", "Cr", "Cr", "Cr", "Cr", "Cr", "Cr", "Cr", "Cr", "Cr", "Cr", "Cr", "Cr", "Cr", "Cr", "Cr", "Cr", "Cr", "Cr", "Cr", "Cr", "Cr", "Cr", "Cr", "Cr", "Cr", "Cr", "Cr", "Cr", "Cr", "Cr", "Cr", "Cr", "Cr", "Cr"], "positions_angstrom": [[-8.976, -5.505, 5.621], [-16.41, -5.505, 5.621], [-6.856, -0.306, 5.621], [-9.397, -1.08, 5.5], [-11.517, -6.278, 5.5], [-1.963, -1.08, 5.5], [-12.181, -1.762, 5.849], [-14.301, -6.961, 5.849], [-4.746, -1.762, 5.849], [-14.353, -3.957, 6.377], [-4.798, 1.242, 6.377], [-6.919, -3.957, 6.377], [-10.581, -1.795, 6.611], [-12.701, -6.994, 6.611], [-3.146, -1.795, 6.611], [-10.093, -3.506, 6.879], [-12.213, -8.705, 6.879], [-7.972, 1.693, 6.879], [-9.606, -6.753, 7.792], [-5.365, 3.645, 7.792], [-7.485, -1.554, 7.792], [-14.335, -3.237, 7.989], [-4.781, 1.962, 7.989], [-6.901, -3.237, 7.989], [-10.613, -0.937, 8.184], [-12.734, -6.136, 8.184], [-3.179, -0.937, 8.184], [-12.713, -3.154, 8.727], [-3.159, 2.045, 8.727], [-5.279, -3.154, 8.727], [-15.404, -4.208, 9.04], [-5.85, 0.991, 9.04], [-7.97, -4.208, 9.04], [-10.627, -4.761, 9.259], [-1.073, 0.438, 9.259], [-8.507, 0.438, 9.259], [-12.126, -1.098, 10.519], [-14.302, -6.304, 10.698], [-4.705, -1.14, 10.719], [-9.425, -6.598, 10.963], [-5.342, 3.857, 10.883], [-7.391, -1.386, 10.889], [-10.004, -2.669, 10.722], [-12.148, -7.824, 10.811], [-7.894, 2.481, 10.799], [-12.33, -4.74, 12.778], [-2.932, 0.31, 12.912], [-10.053, 0.488, 12.866], [-8.443, -2.654, 11.612], [-10.575, -7.792, 11.684], [-6.321, 2.552, 11.659], [-15.245, -4.234, 11.855], [-5.678, 0.907, 11.835], [-7.764, -4.286, 11.8], [-13.43, -2.194, 14.397], [-3.83, 3.019, 12.993], [-5.788, -2.07, 13.175], [-13.009, -3.976, 14.275], [-3.235, 1.667, 14.022], [-5.316, -3.536, 14.085], [-8.863, -2.2, 13.24], [-10.882, -7.304, 13.321], [-6.752, 2.986, 13.29], [-11.245, -3.556, 15.028], [-13.196, -8.261, 14.415], [-8.973, 2.118, 14.849], [-14.648, -4.768, 14.78], [-4.755, 1.142, 15.13], [-6.872, -4.355, 14.787], [-9.471, -5.102, 13.854], [-17.023, -5.2, 13.739], [-7.448, 0.031, 13.742], [-10.354, -2.568, 16.511], [-13.393, -2.027, 16.481], [-14.283, -6.124, 16.411], [-16.467, -1.555, 16.621], [-17.348, -5.551, 16.758], [-18.016, -9.628, 16.666], [-20.46, -4.948, 16.581], [-21.102, -9.093, 16.601], [-12.528, 1.99, 16.48], [-8.355, -0.95, 16.7], [-11.467, -0.264, 16.437], [-12.101, -4.456, 16.601], [-14.514, 0.221, 16.852], [-15.269, -3.825, 16.532], [-16.2, -7.795, 16.564], [-18.49, -3.297, 16.39], [-19.335, -7.238, 16.458], [-22.343, -6.764, 16.663], [-9.916, -0.643, 18.671], [-12.953, -0.072, 18.678], [-13.77, -4.115, 18.623], [-16.052, 0.514, 18.718], [-16.889, -3.531, 18.671], [-17.713, -7.575, 18.68], [-19.946, -2.928, 18.628], [-20.753, -7.003, 18.666], [-23.828, -6.44, 18.689], [-14.092, 2.263, 18.691], [-11.835, -2.358, 18.625], [-18.016, -1.237, 18.622], [-14.927, -1.851, 18.676], [-15.733, -5.839, 18.658], [-21.885, -4.681, 18.708], [-18.858, -5.248, 18.666], [-19.624, -9.3, 18.685], [-11.026, 1.644, 18.673], [-10.322, -2.666, 20.756], [-13.39, -2.088, 20.756], [-14.214, -6.132, 20.756], [-16.459, -1.511, 20.756], [-17.282, -5.554, 20.756], [-18.105, -9.598, 20.756], [-20.35, -4.977, 20.756], [-21.174, -9.02, 20.756], [-12.567, 1.955, 20.756], [-8.376, -0.933, 20.756], [-11.445, -0.355, 20.756], [-12.268, -4.399, 20.756], [-14.513, 0.222, 20.756], [-15.336, -3.821, 20.756], [-16.159, -7.865, 20.756], [-18.405, -3.244, 20.756], [-19.228, -7.287, 20.756], [-22.296, -6.71, 20.756], [-9.91, -0.644, 22.839], [-12.979, -0.067, 22.839], [-13.802, -4.11, 22.839], [-16.047, 0.511, 22.839], [-16.87, -3.533, 22.839], [-17.694, -7.576, 22.839], [-19.939, -2.955, 22.839], [-20.762, -6.999, 22.839], [-23.83, -6.421, 22.839], [-14.102, 2.244, 22.839], [-11.856, -2.377, 22.839], [-17.993, -1.222, 22.839], [-14.925, -1.8, 22.839], [-15.748, -5.843, 22.839], [-21.885, -4.688, 22.839], [-18.816, -5.266, 22.839], [-19.639, -9.309, 22.839], [-11.033, 1.666, 22.839]]}, "notes_on_the_results": {"warnings": ["The ceramic's top, from which the height is taken, is at its highest O, and 0.85 Å above the bare face's. Of the atoms in its outer 1 Å, 7 of 10 O have risen by 0.50 to 1.52 Å, 3 of 3 W have risen by 0.86 to 1.12 Å, 2 of 10 O have sunk by 0.11 to 0.16 Å and 3 of 3 Ba have sunk by 0.28 to 0.39 Å. The rest have kept their heights within 0.1 Å.", "In every placing that PET-MAD tried, some atom left its layer, so this interface is not abrupt."]}, "run_times": ["search of a film's placings with PET-MAD (144 atoms): 441 s on 16 vCPUs (AMD EPYC).", "r²SCAN+rVV10 relaxation of a slab in our DFT code (144 atoms): 3,117 s on 60 vCPUs (Intel Xeon).", "r²SCAN+rVV10 relaxation of a slab in our DFT code, 7 runs (72 atoms): 59 to 1,523 s each on 16 vCPUs (AMD EPYC, Intel Xeon).", "r²SCAN+rVV10 levels of a slab in our DFT code (144 atoms): 132 s on 60 vCPUs (AMD EPYC)."]}